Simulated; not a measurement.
{"material": "A free film of monoclinic (P2₁/c) ZrO2 with (100) faces, 6 layers of cations thick, at its crystal's own lattice, with 1 × (O replaced by 2 Cl) on each face of the cell", "series": [], "method": "Plane-wave PAW DFT in VASP 6.6.1, with static nuclei and a 600 eV cutoff, on a neutral periodic film of Zr12O22Cl4 with 14 Å of vacuum and a dipole correction. It was cut from the crystal's r²SCAN+rVV10 structure (indexed on a cell of 5.130, 5.234 and 5.291 Å at 90.0°, 99.1° and 90.0°), with a face of 5.234 × 5.291 Å at 90.0°. Energies are on a 2×2 k-mesh that is shifted off Γ. Levels are on a 2×2 one with Γ, which can miss a band's edge, and so are HSE06's energies, as differences from r²SCAN+rVV10's. One-shot HSE06 is HSE06's energy and levels on r²SCAN+rVV10's orbitals, without self-consistency. There is no vibrational energy, substrate or electrode. The learned potential PET-MAD, with an electrostatic term of ours, relaxed 429 arrangements of a face on 1 cut of the crystal, with the inside held, and then 48 whole films. It also relaxed 11 starts made from the forms that like films take at another thickness or strain, in a smaller cell or in a like compound. This film comes from such a start. With steps from PET-MAD, r²SCAN+rVV10 relaxed 4 structures, and this is the lowest that keeps the phase. The others ended +0.05, +0.05 and +0.14 eV from it. No larger cell was searched, and no other phase unless this film or a like one fell into it. Every atom was free, with no symmetry. The other functionals' values are single points on that structure and on its crystal's. By our own marks, a film keeps its phase if at most a twentieth of its middle layers' bonds break, as few are new, and as vectors they lie within 0.42 Å of the crystal's on average. A bond that moves by over 1.2 Å counts as broken.", "known_errors": ["We have no measured energy for this sort of ending.", "The crystals' ionisation energies in HSE06, one-shot or self-consistent, against 9 from photoemission on oxides and GaN: 7% off on average (our mark is 10%), and 3 are too large in size; the changes between them are 71% off (mark 50%), and 24 of 27 go the right way. This missed our marks.", "A search with twice the effort, from another seed, found a lower form, by over 0.02 J/m², in 3 of 34 films with an ending or moved ions that keep their phase. The largest gain was 0.09 J/m², or 8% of their mean surface energy.", "The records give the forms so found, but a film with no such start may have missed as much.", "In PBEsol, Quantum ESPRESSO's energies for each area differ from VASP's by 1.1% on average, in 82 of our bare films.", "On average over the 319 of our bare ZrO2 films that had both, one-shot HSE06 differs from self-consistent HSE06 by 0.2% in the energy for each area, +0.05 eV (+0.6%) in the ionisation energy and +0.12 eV (+2.4%) in the gap."], "thickness_at_the_crystal's_density_nm": 1.52, "r²SCAN+rVV10_phase": "Of the 44 bonds that its middle has as cut, it has broken 0, and it has made 0 new. As vectors they lie 0.04 Å from the crystal's. The coordination there is 6.7. So it keeps its phase.", "energies": {"about": "The film's energy over that of its crystal and the gases, for the area of its two faces, so it's their mean. The cell takes up 4 HCl and gives off 2 H2O, as free molecules at 0 K.", "surface_energy_J_per_m2": {"spread_as_percent_of_the_main_value": 14}, "the_compound's_usual_phase": "monoclinic (P2₁/c)", "the_film's_energy_over_that_phase's_crystal_and_the_gases_meV_per_cation": {"r²SCAN+rVV10": 286.1, "r²SCAN": 260.4, "PBEsol": 251.0, "LDA": 266.4, "one-shot HSE06": 245.2, "HSE06": 245.4}, "coverage": "3.61 × (O replaced by 2 Cl) per nm²", "energy_of_the_change_from_the_bare_film_eV": {"for": "each (O replaced by 2 Cl)", "r²SCAN+rVV10": -1.656, "r²SCAN": -1.429, "PBEsol": -1.255, "LDA": -1.544, "one-shot HSE06": -1.34, "HSE06": -1.335, "methods_agree_on_the_sign": "yes"}}, "r²SCAN+rVV10_stress": {"about": "The film's stress beyond its crystal's, as the mean of its two faces. It's positive where a face would shrink, and x is along the cell's first axis.", "surface_stress_N_per_m": {"xx": -1.07, "yy": -2.97, "xy": 0.34}}, "levels_eV": {"the_top's_vacuum_over_the_bottom's": {"r²SCAN+rVV10": 0.0, "r²SCAN": 0.0, "PBEsol": 0.0, "LDA": 0.0, "HSE06": 0.0}, "about_the_edges": "Against the vacuum beside each face. The film's own edges are its last filled and first empty levels, wherever in the film they lie. The crystal's edges are those of the bulk, placed by the mean potential at the middle layers' cations, so they leave out surface states and confinement.", "the_film's_own_edges": {"r²SCAN+rVV10": {"top": {"ionisation_energy": 7.93, "electron_affinity": 4.22}, "bottom": {"ionisation_energy": 7.92, "electron_affinity": 4.22}, "gap": 3.71}, "one-shot HSE06": {"top": {"ionisation_energy": 8.62, "electron_affinity": 3.8}, "bottom": {"ionisation_energy": 8.61, "electron_affinity": 3.8}, "gap": 4.82}, "HSE06": {"top": {"ionisation_energy": 8.57, "electron_affinity": 3.87}, "bottom": {"ionisation_energy": 8.57, "electron_affinity": 3.86}, "gap": 4.7}}, "the_crystal's_edges": {"r²SCAN+rVV10": {"top": {"ionisation_energy": 8.29, "electron_affinity": 4.15}, "bottom": {"ionisation_energy": 8.29, "electron_affinity": 4.14}, "gap": 4.14}, "one-shot HSE06": {"top": {"ionisation_energy": 9.03, "electron_affinity": 3.71}, "bottom": {"ionisation_energy": 9.02, "electron_affinity": 3.71}, "gap": 5.32}, "HSE06": {"top": {"ionisation_energy": 8.99, "electron_affinity": 3.77}, "bottom": {"ionisation_energy": 8.99, "electron_affinity": 3.77}, "gap": 5.22}}, "change_in_the_crystal's_ionisation_energy_from_the_bare_film_as_the_faces'_mean": {"r²SCAN+rVV10": 0.51, "one-shot HSE06": 0.51, "HSE06": 0.47, "methods_agree_on_the_sign": "yes"}}, "r²SCAN+rVV10_structure": {"about": "Coordinations are Hoppe's effective ones, with their weighted bond lengths. An anion's charge is Bader's, with its hydrogens'. A face's anions are those down to 1.2 Å under its outer layer of cations.", "space_group_within_0.05_A": "P-1", "its_cut_leaves_two_like_faces": true, "the_crystal": {"coordination": 6.7, "bond_A": 2.143, "bader_charge_e": 2.67, "anions": ["4 O on 3 cations at 2.10 Å, -1.31 e", "4 O on 4 cations at 2.21 Å, -1.36 e"]}, "layers_of_cations_from_the_top": {"coordination": [5.5, 6.7, 6.7, 6.7, 6.7, 5.5], "bond_A": [2.162, 2.15, 2.143, 2.143, 2.15, 2.162], "bader_charge_e": [2.58, 2.67, 2.67, 2.68, 2.67, 2.58]}, "spacings_between_them_A": [2.758, 2.27, 2.796, 2.27, 2.758], "their_changes_from_the_crystal's_percent": [-1.5, 0.3, -0.2, 0.3, -1.6], "each_face's_anions_and_any_foreign_ones_inside": {"top": ["2 Cl on 2 cations at 2.60 Å, -0.68 e", "1 O on 2 cations at 1.92 Å, -1.18 e", "2 O on 3 cations at 2.11 Å, -1.33 e"], "bottom": ["2 Cl on 2 cations at 2.60 Å, -0.68 e", "1 O on 2 cations at 1.92 Å, -1.18 e", "2 O on 3 cations at 2.11 Å, -1.33 e"]}, "cell_A": [[5.234, 0.0, 0.0], [0.0, 5.291, 0.0], [0.0, 0.0, 30.8]], "fractional_positions": {"Cl": "0.2468 0.8592 0.7726; 0.8094 0.3886 0.7599; 0.1901 0.7641 0.2401; 0.7533 0.2936 0.2274", "O": "0.7154 0.8816 0.7210; 0.3542 0.2661 0.6821; 0.1653 0.7623 0.6760; 0.6544 0.6104 0.6501; 0.8610 0.1228 0.6484; 0.2402 0.5149 0.5909; 0.2613 0.0157 0.5907; 0.7558 0.4887 0.5734; 0.7416 0.9887 0.5731; 0.1547 0.9005 0.5126; 0.3432 0.4012 0.5124; 0.6570 0.7526 0.4876; 0.8454 0.2534 0.4874; 0.2584 0.1651 0.4269; 0.2444 0.6651 0.4266; 0.7387 0.1382 0.4093; 0.7599 0.6390 0.4091; 0.1389 0.0306 0.3516; 0.3457 0.5430 0.3499; 0.8349 0.3911 0.3240; 0.6459 0.8872 0.3179; 0.2849 0.2712 0.2790", "Zr": "0.4725 0.6183 0.7088; 0.0164 0.0736 0.7085; 0.5349 0.2623 0.6210; 0.9609 0.7614 0.6172; 0.0389 0.2461 0.5456; 0.4609 0.7460 0.5452; 0.5392 0.4080 0.4548; 0.9613 0.9078 0.4544; 0.0391 0.3923 0.3828; 0.4652 0.8915 0.3790; 0.9836 0.0795 0.2915; 0.5275 0.5348 0.2912"}}, "notes_on_the_results": {"doubts": ["It lies on another cut of the crystal than the one that breaks the fewest bonds, on which it ended higher or left its phase. Like films may lie on either cut, and a difference between them can be mainly due to that.", "The bare film that its change counts from lies on another cut of the crystal, so that change includes rearranging the film from one cut to the other."]}, "run_times": ["a crystal's r²SCAN+rVV10 relaxation in VASP, with steps from PET-MAD (12 atoms): 274 s on 16 vCPUs (AMD EPYC).", "a search of the faces with the learned potential PET-MAD, 5 runs (36 to 38 atoms): 91 to 289 s each on 16 vCPUs (AMD EPYC, Intel Xeon).", "a film's r²SCAN+rVV10 relaxation in VASP, with steps from PET-MAD, 6 runs (36 to 38 atoms): 450 to 1,826 s each on 16 vCPUs (AMD EPYC, Intel Xeon).", "relaxations with the learned potential PET-MAD, 5 runs (36 to 38 atoms): 17 to 29 s each on 8 vCPUs (AMD EPYC).", "a film's single points in VASP, in r²SCAN+rVV10, r²SCAN, PBEsol and the LDA, with Bader's charges by critic2, 2 runs (36 to 38 atoms): 508 to 609 s each on 16 vCPUs (AMD EPYC).", "a film's one-shot HSE06 single point in VASP, after one in r²SCAN+rVV10, 2 runs (36 to 38 atoms): 437 to 520 s each on 16 vCPUs (AMD EPYC).", "a film's HSE06 single point in VASP, after one in r²SCAN+rVV10, 2 runs (36 to 38 atoms): 2,068 to 2,737 s each on 32 vCPUs (AMD EPYC, Intel Xeon).", "a crystal's single points in VASP, in r²SCAN+rVV10, r²SCAN, PBEsol and the LDA, with Bader's charges by critic2 (12 atoms): 187 s on 8 vCPUs (AMD EPYC).", "a crystal's one-shot HSE06 single point in VASP, after one in r²SCAN+rVV10, 2 runs (12 atoms): 177 to 197 s each on 8 vCPUs (AMD EPYC).", "a crystal's HSE06 single point in VASP, after one in r²SCAN+rVV10 (12 atoms): 854 s on 16 vCPUs (AMD EPYC).", "a crystal's single points in VASP, in r²SCAN+rVV10, r²SCAN, PBEsol and the LDA, with Bader's charges by critic2 (12 atoms): 179 s on 16 vCPUs (AMD EPYC).", "a crystal's HSE06 single point in VASP, after one in r²SCAN+rVV10 (12 atoms): 1,148 s on 32 vCPUs (AMD EPYC).", "a molecule's r²SCAN+rVV10 relaxation in VASP, and its single points in the other functionals, 2 runs (2 to 3 atoms): 239 to 457 s each on 16 vCPUs (AMD EPYC)."]}